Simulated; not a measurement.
{"series": "Ions by the loss of Cl from GaHₙCl, in the gas", "what_changes": "the number of H ligands, n", "about": "These values are gathered from the members' own records, and the series may have further members that aren't given here. A pair of members is compared in the methods that have both. The methods disagree on it if two put it in opposite orders, each by more than any stated margin, and it's otherwise too close to tell if one is within that margin. Signs are counted likewise. A percentage is null where the mean size is within the margin. Agreement between methods doesn't show that they're right.", "quantities": [{"quantity": "the threshold at 0 K of dissociative attachment, with the electron on what is lost, in eV", "methods_and_checks": ["A threshold is the least energy that an electron has to bring for the parts at rest, with no barrier or resonance calculated, and a negative one means that the step gives out energy. Single points in PySCF, in a triple-zeta basis with diffuse functions (quadruple zeta for CCSD(T)), on ωB97X-D3(BJ) structures, with a shared spin–orbit shift and, unless the value is vertical, zero-point energy. A member may never have been made. Each ion has the lowest form that any start reached. Other isomers weren't searched for, and may lie lower. Thresholds of attachment aren't checked against measurements."], "members": [{"member": "e⁻ + GaCl → Ga + Cl⁻", "ωB97M-V": 1.17, "PBE0-D3(BJ)": 1.21, "r²SCAN-D4": 1.23, "B2GP-PLYP-D3(BJ)": 1.23, "CCSD(T)": 1.19}, {"member": "e⁻ + GaHCl → GaH + Cl⁻", "ωB97M-V": -0.71, "PBE0-D3(BJ)": -0.51, "r²SCAN-D4": -0.39, "B2GP-PLYP-D3(BJ)": -0.58, "CCSD(T)": -0.68}, {"member": "e⁻ + GaH2Cl → GaH2 + Cl⁻", "ωB97M-V": 0.97, "PBE0-D3(BJ)": 0.99, "r²SCAN-D4": 0.97, "B2GP-PLYP-D3(BJ)": 1.04, "CCSD(T)": 1.04}], "agreement": {"margin": 0.05, "all methods": {"on_each_member's_sign": {"agree": 3, "disagree": 0}, "on_each_pair's_order": {"agree": 3, "disagree": 0}}, "PBE0-D3(BJ) against ωB97M-V": {"on_each_member's_sign": {"agree": 3, "disagree": 0}, "on_each_pair's_order": {"agree": 3, "disagree": 0}, "mean_difference": 0.0867, "mean_absolute_difference_as_percent_of_the_mean_size": 9.1, "mean_absolute_difference_in_changes_between_members_as_percent_of_their_mean_size": 9.6}, "r²SCAN-D4 against ωB97M-V": {"on_each_member's_sign": {"agree": 3, "disagree": 0}, "on_each_pair's_order": {"agree": 3, "disagree": 0}, "mean_difference": 0.127, "mean_absolute_difference_as_percent_of_the_mean_size": 13.3, "mean_absolute_difference_in_changes_between_members_as_percent_of_their_mean_size": 17.0}, "B2GP-PLYP-D3(BJ) against ωB97M-V": {"on_each_member's_sign": {"agree": 3, "disagree": 0}, "on_each_pair's_order": {"agree": 3, "disagree": 0}, "mean_difference": 0.0867, "mean_absolute_difference_as_percent_of_the_mean_size": 9.1, "mean_absolute_difference_in_changes_between_members_as_percent_of_their_mean_size": 3.7}, "CCSD(T) against ωB97M-V": {"on_each_member's_sign": {"agree": 3, "disagree": 0}, "on_each_pair's_order": {"agree": 3, "disagree": 0}, "mean_difference": 0.04, "mean_absolute_difference_as_percent_of_the_mean_size": 4.2, "mean_absolute_difference_in_changes_between_members_as_percent_of_their_mean_size": 2.7}}}, {"quantity": "the threshold at 0 K of dissociative ionisation, in eV", "methods_and_checks": ["A threshold is the least energy that an electron has to bring for the parts at rest, with no barrier or resonance calculated, and a negative one means that the step gives out energy. Single points in PySCF, in a triple-zeta basis with diffuse functions (quadruple zeta for CCSD(T)), on ωB97X-D3(BJ) structures, with a shared spin–orbit shift and, unless the value is vertical, zero-point energy. A member may never have been made. Each ion has the lowest form that any start reached. Other isomers weren't searched for, and may lie lower. The check that follows covers only the members that are marked as within it. On 16 measured thresholds of dissociative ionisation (of halomethanes, three hydrides and three carbonyls), ωB97M-V is off by a mean of 0.25 eV (2.1%), which passes the limit of 3% that was set beforehand, as do its trends."], "members": [{"member": "e⁻ + GaCl → Ga⁺ + Cl + 2 e⁻", "ωB97M-V": 10.67, "PBE0-D3(BJ)": 10.77, "r²SCAN-D4": 10.96, "B2GP-PLYP-D3(BJ)": 10.69, "CCSD(T)": 10.69}, {"member": "e⁻ + GaHCl → GaH⁺ + Cl + 2 e⁻", "ωB97M-V": 11.32, "PBE0-D3(BJ)": 11.37, "r²SCAN-D4": 11.53, "B2GP-PLYP-D3(BJ)": 11.29, "CCSD(T)": 11.33}, {"member": "e⁻ + GaH2Cl → GaH2⁺ + Cl + 2 e⁻", "ωB97M-V": 11.52, "PBE0-D3(BJ)": 11.55, "r²SCAN-D4": 11.7, "B2GP-PLYP-D3(BJ)": 11.5, "CCSD(T)": 11.56}], "agreement": {"margin": 0.05, "all methods": {"on_each_member's_sign": {"agree": 3, "disagree": 0}, "on_each_pair's_order": {"agree": 3, "disagree": 0}}, "PBE0-D3(BJ) against ωB97M-V": {"on_each_member's_sign": {"agree": 3, "disagree": 0}, "on_each_pair's_order": {"agree": 3, "disagree": 0}, "mean_difference": 0.06, "mean_absolute_difference_as_percent_of_the_mean_size": 0.5, "mean_absolute_difference_in_changes_between_members_as_percent_of_their_mean_size": 8.2}, "r²SCAN-D4 against ωB97M-V": {"on_each_member's_sign": {"agree": 3, "disagree": 0}, "on_each_pair's_order": {"agree": 3, "disagree": 0}, "mean_difference": 0.227, "mean_absolute_difference_as_percent_of_the_mean_size": 2.0, "mean_absolute_difference_in_changes_between_members_as_percent_of_their_mean_size": 12.9}, "B2GP-PLYP-D3(BJ) against ωB97M-V": {"on_each_member's_sign": {"agree": 3, "disagree": 0}, "on_each_pair's_order": {"agree": 3, "disagree": 0}, "mean_difference": -0.01, "mean_absolute_difference_as_percent_of_the_mean_size": 0.2, "mean_absolute_difference_in_changes_between_members_as_percent_of_their_mean_size": 5.9}, "CCSD(T) against ωB97M-V": {"on_each_member's_sign": {"agree": 3, "disagree": 0}, "on_each_pair's_order": {"agree": 3, "disagree": 0}, "mean_difference": 0.0233, "mean_absolute_difference_as_percent_of_the_mean_size": 0.2, "mean_absolute_difference_in_changes_between_members_as_percent_of_their_mean_size": 3.5}}}, {"quantity": "the threshold at 0 K of dissociative attachment, with the electron on what remains, in eV", "methods_and_checks": ["A threshold is the least energy that an electron has to bring for the parts at rest, with no barrier or resonance calculated, and a negative one means that the step gives out energy. Single points in PySCF, in a triple-zeta basis with diffuse functions (quadruple zeta for CCSD(T)), on ωB97X-D3(BJ) structures, with a shared spin–orbit shift and, unless the value is vertical, zero-point energy. A member may never have been made. Each ion has the lowest form that any start reached. Other isomers weren't searched for, and may lie lower. Thresholds of attachment aren't checked against measurements."], "members": [{"member": "e⁻ + GaCl → Ga⁻ + Cl", "note": "One determinant may give only part of the spin–orbit lowering of the free Ga⁻, so thresholds that produce it may be too high.", "ωB97M-V": 4.58, "PBE0-D3(BJ)": 4.4, "r²SCAN-D4": 4.38, "B2GP-PLYP-D3(BJ)": 4.57, "CCSD(T)": 4.46}, {"member": "e⁻ + GaHCl → GaH⁻ + Cl", "ωB97M-V": 2.82, "PBE0-D3(BJ)": 2.81, "r²SCAN-D4": 2.88, "B2GP-PLYP-D3(BJ)": 2.86, "CCSD(T)": 2.73}, {"member": "e⁻ + GaH2Cl → GaH2⁻ + Cl", "ωB97M-V": 3.37, "PBE0-D3(BJ)": 3.39, "r²SCAN-D4": 3.43, "B2GP-PLYP-D3(BJ)": 3.47, "CCSD(T)": 3.37}], "agreement": {"margin": 0.05, "all methods": {"on_each_member's_sign": {"agree": 3, "disagree": 0}, "on_each_pair's_order": {"agree": 3, "disagree": 0}}, "PBE0-D3(BJ) against ωB97M-V": {"on_each_member's_sign": {"agree": 3, "disagree": 0}, "on_each_pair's_order": {"agree": 3, "disagree": 0}, "mean_difference": -0.0567, "mean_absolute_difference_as_percent_of_the_mean_size": 1.9, "mean_absolute_difference_in_changes_between_members_as_percent_of_their_mean_size": 11.4}, "r²SCAN-D4 against ωB97M-V": {"on_each_member's_sign": {"agree": 3, "disagree": 0}, "on_each_pair's_order": {"agree": 3, "disagree": 0}, "mean_difference": -0.0267, "mean_absolute_difference_as_percent_of_the_mean_size": 3.0, "mean_absolute_difference_in_changes_between_members_as_percent_of_their_mean_size": 14.8}, "B2GP-PLYP-D3(BJ) against ωB97M-V": {"on_each_member's_sign": {"agree": 3, "disagree": 0}, "on_each_pair's_order": {"agree": 3, "disagree": 0}, "mean_difference": 0.0433, "mean_absolute_difference_as_percent_of_the_mean_size": 1.4, "mean_absolute_difference_in_changes_between_members_as_percent_of_their_mean_size": 6.2}, "CCSD(T) against ωB97M-V": {"on_each_member's_sign": {"agree": 3, "disagree": 0}, "on_each_pair's_order": {"agree": 3, "disagree": 0}, "mean_difference": -0.07, "mean_absolute_difference_as_percent_of_the_mean_size": 1.9, "mean_absolute_difference_in_changes_between_members_as_percent_of_their_mean_size": 6.8}}}]}